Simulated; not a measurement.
{"formula": "Ca5Si2O8(SO4)", "space_group": "Pnma", "property": "dielectric response", "method": {"name": "r²SCAN perturbation theory, at 0 K", "program": "dft", "known_error": "In our tests against measurements, in r²SCAN, electronic permittivities of main-group and closed-shell compounds were typically 4% too high (65 crystals), and static ones under 20 were 4% off (85, mostly measured at room temperature)."}, "notes": ["The indices and the reflectance, at normal incidence, hold well below the gap and above the vibrations, and the polarisability is by Clausius and Mossotti's relation. A single permittivity is a mean over directions, and the single index and the reflectance follow from the mean electronic permittivity. The principal indices are listed lowest first, and the birefringence is their spread.", "Tensors have x along a and y in the plane of a and b, and a Born tensor is that of the atom at its site's listed position, with a row for each direction of the field. An element's sites are numbered in the structure's order.", "The listed frequencies are harmonic, at Γ and transverse, with each degenerate set given once. Stability away from Γ wasn't calculated.", "The remaining notes are on the crystal's structure and ground state.", "The gap in r²SCAN is typically 20 to 30% too narrow, by our tests."], "values": {"static_permittivity": 8.58, "electronic_permittivity": 2.76, "ionic_permittivity": 5.82, "refractive_index": 1.66, "principal_refractive_indices": [1.661, 1.662, 1.664], "birefringence": 0.004, "reflectance_below_the_gap": 0.062, "electronic_polarisability_Å3_per_formula_unit": 23.6, "static_permittivity_tensor": [[8.68, 0, 0], [0, 8.34, 0], [0, 0, 8.72]], "electronic_permittivity_tensor": [[2.76, 0, 0], [0, 2.77, 0], [0, 0, 2.76]], "born_charges_e": [{"site": "Ca1", "mean": 2.44, "tensor": [[2.49, 0, 0.19], [0, 2.89, 0], [0.08, 0, 1.95]]}, {"site": "Ca2", "mean": 2.35, "tensor": [[2.56, 0.01, 0.08], [-0.03, 2.24, 0.08], [0.15, 0.11, 2.24]]}, {"site": "Ca3", "mean": 2.4, "tensor": [[2.27, 0.2, -0.16], [0.12, 2.26, 0.04], [-0.09, -0.06, 2.68]]}, {"site": "Si", "mean": 2.82, "tensor": [[2.68, -0.09, 0.02], [-0.04, 2.7, -0.1], [0.09, -0.09, 3.08]]}, {"site": "S", "mean": 3.56, "tensor": [[3.36, 0, 0.07], [0, 3.95, 0], [0.04, 0, 3.37]]}, {"site": "O1", "mean": -1.46, "tensor": [[-2.07, 0, -0.2], [0, -1.36, 0], [-0.16, 0, -0.95]]}, {"site": "O2", "mean": -1.53, "tensor": [[-1.07, 0, 0.32], [0, -1.37, 0], [0.41, 0, -2.14]]}, {"site": "O3", "mean": -1.86, "tensor": [[-2.25, -0.16, 0.12], [-0.14, -1.5, -0.09], [0.12, -0.08, -1.83]]}, {"site": "O4", "mean": -1.59, "tensor": [[-1.15, 0.39, 0.26], [0.46, -2.07, -0.58], [0.26, -0.53, -1.54]]}, {"site": "O5", "mean": -1.85, "tensor": [[-1.63, 0.17, 0.14], [0.15, -2.01, 0.29], [0.18, 0.27, -1.91]]}, {"site": "O6", "mean": -1.89, "tensor": [[-2.12, -0.15, 0.22], [-0.11, -1.56, 0.25], [0.2, 0.28, -2.0]]}, {"site": "O7", "mean": -1.89, "tensor": [[-1.72, -0.16, 0.23], [-0.17, -2.11, 0.32], [0.14, 0.34, -1.84]]}], "infrared_active_frequencies_cm-1": [43, 72, 75, 95, 118, 121, 123, 126, 136, 142, 144, 147, 157, 162, 162, 174, 180, 186, 188, 192, 192, 195, 203, 205, 211, 220, 228, 231, 237, 240, 247, 249, 256, 261, 270, 271, 289, 290, 295, 309, 312, 319, 320, 336, 338, 340, 350, 383, 387, 411, 423, 436, 439, 457, 477, 480, 484, 486, 507, 511, 524, 543, 548, 581, 584, 589, 592, 619, 619, 649, 832, 833, 836, 867, 873, 882, 901, 912, 939, 939, 950, 978, 1000, 1001, 1112, 1118, 1148, 1152, 1157], "permittivity_that_each_adds": [0.23, 0.02, 0.64, 0.22, 0.02, 0.04, 0.03, 0.01, 0.06, 0.07, 0.01, 0.0, 0.04, 0.1, 0.0, 0.15, 0.01, 0.03, 0.02, 0.0, 0.02, 0.01, 0.66, 0.0, 0.0, 0.11, 0.14, 0.03, 0.0, 0.04, 0.01, 0.62, 0.05, 0.11, 0.0, 0.2, 0.15, 0.26, 0.24, 0.05, 0.0, 0.12, 0.09, 0.22, 0.01, 0.13, 0.05, 0.0, 0.01, 0.0, 0.0, 0.0, 0.0, 0.0, 0.0, 0.0, 0.0, 0.11, 0.05, 0.01, 0.0, 0.01, 0.07, 0.01, 0.0, 0.0, 0.01, 0.01, 0.01, 0.01, 0.0, 0.01, 0.01, 0.0, 0.1, 0.01, 0.01, 0.11, 0.0, 0.09, 0.0, 0.0, 0.0, 0.0, 0.04, 0.03, 0.01, 0.0, 0.04], "other_optical_frequencies_cm-1": [31, 69, 77, 79, 91, 92, 101, 102, 108, 109, 113, 114, 117, 125, 125, 126, 133, 135, 136, 136, 142, 149, 150, 153, 153, 159, 159, 161, 165, 167, 169, 170, 177, 178, 179, 180, 181, 187, 190, 192, 194, 197, 200, 202, 202, 211, 211, 212, 215, 229, 235, 236, 244, 247, 248, 263, 264, 268, 271, 277, 278, 281, 282, 283, 286, 287, 289, 290, 291, 296, 300, 302, 309, 309, 319, 319, 333, 339, 342, 348, 354, 355, 375, 379, 381, 392, 396, 423, 429, 436, 437, 457, 467, 471, 476, 479, 480, 482, 483, 498, 506, 515, 525, 525, 526, 529, 541, 544, 568, 572, 580, 583, 589, 592, 618, 619, 651, 652, 654, 829, 830, 831, 831, 831, 874, 878, 880, 883, 884, 894, 897, 902, 905, 906, 926, 943, 963, 966, 981, 1000, 1001, 1113, 1116, 1134, 1137, 1145, 1152, 1185], "highest_polar_longitudinal_frequency_cm-1": 1188}, "measured": ["Measured: refractive index 1.632 (silicocarnotite type, at 589 nm, least principal value).", "Measured: refractive index 1.638 (silicocarnotite type, at 589 nm, middle principal value)."], "structure": {"cell": {"a": 6.834, "b": 15.364, "c": 10.167}, "sites": [["Ca", "4c", 0.0482, 0.25, 0.1896], ["Ca", "8d", 0.1366, 0.5867, 0.5678], ["Ca", "8d", 0.144, 0.5963, 0.1589], ["Si", "8d", 0.1534, 0.5747, 0.8668], ["S", "4c", 0.0183, 0.25, 0.587], ["O", "4c", 0.2334, 0.25, 0.6015], ["O", "4c", 0.4556, 0.25, 0.0528], ["O", "8d", 0.0322, 0.1098, 0.0451], ["O", "8d", 0.0625, 0.6704, 0.3516], ["O", "8d", 0.1112, 0.0085, 0.7695], ["O", "8d", 0.1812, 0.0503, 0.4764], ["O", "8d", 0.2144, 0.6543, 0.7691]], "relaxed_in": "r²SCAN", "starting_structure": "a measured one from the Crystallography Open Database"}, "ground_state": {"method": "r²SCAN", "program": "dft", "energy_above_hull_meV_per_atom": 2, "magnetic_order": "none"}, "notes_on_the_results": {"notes": ["Of the 5.82 that the ions add to the mean permittivity, 0.66 comes from the vibration at 203 cm⁻¹ (kinetic energy 54% O and 42% Ca), 0.64 from that at 75 cm⁻¹ (72% O, 16% S and 11% Ca) and 0.62 from that at 249 cm⁻¹ (54% Ca and 39% O). The lowest vibration that adds 0.1 or more is at 43 cm⁻¹ (73% O and 19% S), and adds 0.23. The polar vibrations' mean frequency, weighted by what each adds and taken over inverse squares, is 130 cm⁻¹.", "The lowest optical vibration's kinetic energy is 73% O and 21% S, and the highest one's 56% O and 43% S.", "The structure's symmetry forbids piezoelectricity."]}, "run_times": {"this_property": ["r²SCAN DFPT Γ-point phonons, permittivity and Born charges with their ground state (80 atoms, 12 k-points, further k-points of its own for the field's response): 15 min on 16 vCPUs (Intel Xeon)."]}}